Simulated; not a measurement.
{"formula": "CaYO(BO3)", "space_group": "Pnma", "property": "Bader charges", "method": {"name": "r²SCAN, with Bader's analysis of the density", "program": "our DFT code", "known_error": "In our tests on over 100 crystals, our DFT code's and VASP's mean charges of an element differed by 0.01 e in the median, and by about 0.3 e at most, in perchlorates, where our DFT code's match a calculation with all the electrons."}, "notes": ["Sites are numbered by element in the order of the structure's list, and are given only where an element's atoms differ by 0.05 e or more.", "A Bader charge is not an oxidation state: in a salt it's usually smaller, and in an alloy it also counts how the atoms share the space.", "Our own script averages the atoms' charges, and gives any maximum of the density on a bond between two like atoms of a non-metal or metalloid to those atoms.", "The remaining notes are on the crystal's structure and ground state.", "The gap in r²SCAN is typically 20 to 30% too narrow, by our tests."], "structure": {"cell": {"a": 10.445, "b": 3.58, "c": 9.599}, "sites": [["Ca", "4c", 0.0834, 0.25, 0.1698], ["Y", "4c", 0.1126, 0.25, 0.5875], ["B", "4c", 0.1997, 0.25, 0.8685], ["O", "4c", 0.0065, 0.25, 0.3856], ["O", "4c", 0.0676, 0.25, 0.8511], ["O", "4c", 0.2511, 0.25, 0.0006], ["O", "4c", 0.2761, 0.25, 0.7502]], "relaxed_in": "r²SCAN", "starting_structure": "a calculated one from the Materials Project"}, "values": {"mean_charges_e": {"Ca": 1.62, "Y": 2.23, "B": 2.4, "O": -1.56}, "charges_of_unlike_sites_e": {"O1": -1.43, "O2": -1.62, "O3": -1.61, "O4": -1.6}, "mean_basin_volumes_Å3": {"Ca": 12.1, "Y": 12.3, "B": 1.7, "O": 15.9}}, "ground_state": {"method": "r²SCAN", "program": "our DFT code", "energy_above_hull_meV_per_atom": 0, "magnetic_order": "none"}, "run_times": {"this_property": ["Our DFT code, r²SCAN single point with Bader charges (28 atoms, 108 k-points): 14 s on 16 vCPUs (AMD EPYC)."]}}